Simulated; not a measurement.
{"formula": "ZrS2", "space_group": "P-3m1", "property": "the optical frequencies, with the atoms that move in each", "method": {"name": "lattice dynamics at Γ, starting from the crystal as relaxed in HSE06+D3", "program": "our DFT code", "run_in": "HSE06+D3", "as_run": ["Our DFT code calculated the vibrations at Γ by perturbation theory in HSE06+D3, for the relaxed crystal."], "in_general": "The harmonic frequencies at the zone centre of the primitive cell are calculated in the ground state's own method and magnetic order, for a metal or an insulator. They leave out the longitudinal shift, anharmonicity and the rest of the zone, so they can't show that a crystal is stable. Against 15 or more crystals' measurements, r²SCAN's and HSE06's highest frequency was typically 2 or 3% off, more if soft. Our DFT code gives the force constants, or VASP the forces on displaced atoms, from which our own scripts take them. The scripts impose the crystal's symmetry and the acoustic sum rule, and find the modes."}, "notes": ["Our DFT code calculated the vibrations at Γ by perturbation theory in HSE06+D3, for the relaxed crystal."], "values": {"lowest_optical_vibration_at_Γ_in_cm⁻¹": 174, "highest_vibration_at_Γ_without_the_longitudinal_shift_in_cm⁻¹": 346}, "structure": {"cell": {"a": 3.623, "c": 5.642}, "sites": [["Zr", "1a", 0, 0, 0], ["S", "2d", "1/3", "2/3", 0.256]], "relaxed_in": "HSE06+D3", "starting_structure": "a calculated one from the Materials Project"}, "notes_on_the_results": {"notes": ["Optical vibrations at Γ in cm⁻¹, each with the element that has the largest share of its kinetic energy: 174 (×2, 59% S), 262 (×2, 100% S), 339 (100% S), 346 (59% S). In a polar crystal these are the transverse frequencies.", "Each element's frequency in cm⁻¹, if one of its atoms moved in every primitive cell, all in step, with the other atoms held, as a root mean square over sites and directions: Zr 157 and S 244. That leaves out the forces between an atom and its own copies, the nearest 3.6 Å away, so an atom that moved alone could be far faster. The root mean square of all the frequencies at Γ, with the three acoustic ones as zero, is 219 cm⁻¹."]}, "run_times": {"this_calculation": ["Our DFT code, HSE06+D3 DFPT Γ-point phonons with their ground state (3 atoms, 288 k-points): 75 s on 16 vCPUs (AMD EPYC)."]}}